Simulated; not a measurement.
{"formula": "Na", "space_group": "Im-3m", "property": "the elastic constants, and the bulk, shear and Young's moduli", "method": {"name": "small strains, starting from the crystal as relaxed in BLYP", "program": "our DFT code", "run_in": "BLYP", "as_run": ["Our DFT code strained the relaxed crystal, in BLYP."], "in_general": "The cell is strained slightly along each independent direction, its atoms are relaxed, and the elastic constants are read from the stresses, in the ground state's own method and magnetic order. The moduli are Hill's means for a dense polycrystal at 0 K. They say how a perfect crystal gives at first, and nothing of when it yields or breaks. Our DFT code, VASP or ABINIT gives the forces and stresses, and our own scripts fit the constants to them. Outside our DFT code they also relax the atoms, and they correct VASP's stress for its cutoff."}, "notes": ["Our DFT code strained the relaxed crystal, in BLYP."], "caution": "Some of these results are doubtful; see the notes after them.", "structure": {"cell": {"a": 4.206}, "sites": [["Na", "2a", 0, 0, 0]], "relaxed_in": "BLYP", "starting_structure": "a measured one from the Crystallography Open Database"}, "values": {"bulk_modulus_in_GPa": 7, "shear_modulus_in_GPa": 2, "Young's_modulus_in_GPa": 6}, "notes_on_the_results": {"notes": ["Elastic constants in GPa (atoms relaxed under strains of about 2%): C₁₁ = 8.0, C₁₂ = 7.0, C₄₄ = 5.6.", "A polycrystal, by Hill's mean: bulk modulus 7.3 GPa, shear modulus 2.3 GPa, Young's modulus 6.4 GPa, Poisson's ratio 0.35. The crystal is so anisotropic that the mean is only a rough guide, since Reuss's and Voigt's bounds put the shear modulus between 1.1 and 3.5 GPa."]}, "run_times": {"this_calculation": ["Our DFT code, BLYP relaxation in a fixed cell for the elastic constants, 2 runs (1 atom, 22×22×22 k-mesh, 1 step): 10 to 14 s each on 4 vCPUs."]}}